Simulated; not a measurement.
{"series": "Crystals of M(C8H14NO2)2(NEt2)2 (C8H14NO2 is COCCN=C(C)C=C(C)[O-]; NEt2 is CC[N-]CC)", "what_changes": "the metal M, or the crystal's form", "about": "These values are gathered from the members' own records, and the series may have further members that aren't given here. A pair of members is compared in the methods that have both. The methods disagree on it if two put it in opposite orders, each by more than any stated margin, and it's otherwise too close to tell if one is within that margin. Signs are counted likewise. A percentage is null where the mean size is within the margin. Agreement between methods doesn't show that they're right.", "quantities": [{"quantity": "the static energy of sublimation, in kJ/mol", "methods_and_checks": ["Plane-wave PAW DFT in VASP 6.6.1, at 520 eV, without spin–orbit coupling. rev-vdW-DF2 relaxed the crystal, with its cell and in its starting symmetry unless a mode at Γ proved clearly unstable, and the free molecule. r²SCAN-D4, r²SCAN+rVV10 and, in all but the dearest crystals, PBE0-D4 are single points on those structures. The compound is taken to stay this crystal and to evaporate whole: melting, other crystal forms, the loss of a ligand and decomposition weren't calculated, so a value doesn't show that it can be sublimed. In a check against measurements, rev-vdW-DF2 met our marks for enthalpies and temperatures, but missed our mark for changes between like compounds. They're mostly halides, carbonyls, cyclopentadienyls and β-diketonates, with no amide or alkoxide. Some vibrations, single points and gases' shapes were redone after its first scores. On 69 measured crystals the enthalpy's mean error was 13% in rev-vdW-DF2, 13% in r²SCAN-D4, 19% in r²SCAN+rVV10 and 11% in PBE0-D4, with biases of +8%, +3%, +17% and +3%. Part of that is the measurements', as two of one compound differ by 13% on average, in the 39 that have several. In rev-vdW-DF2 the change between 92 like pairs was off by 14 kJ/mol (81% of its mean size), with the right sign in 40 of the 53 changes of 10 kJ/mol or more. On 29, the kelvins at which a measured pressure is reached were off by 8%, 12%, 8% and 12%, in that order of methods, and the pressures by a mean 1.0, 1.6, 1.0 and 1.7 powers of ten. For the 16 metal-organics, hypothetical packings included, log10 of the calculated pressure over the measured one averaged +1.2, +1.9, +0.1 and +2.4, and 9 M(acac)3's entropies of sublimation were 12 to 20% too high, which r²SCAN+rVV10's high enthalpies offset. Hypothetical packings were off by 24% in 25 enthalpies and 15% in 6 temperatures, in rev-vdW-DF2. The worst temperature, ZrBr4's, was off by -44%."], "members": [{"member": "Ti(C8H14NO2)2(NEt2)2 in P2_1/c, hypothetical, packed as its analogue in COD 7028785", "rev-vdW-DF2": 154.0, "r²SCAN-D4": 133.7, "r²SCAN+rVV10": 160.7, "PBE0-D4": 121.1}, {"member": "Zr(C8H14NO2)2(NEt2)2 in P2_1/c, COD 7028785", "rev-vdW-DF2": 158.6, "r²SCAN-D4": 138.3, "r²SCAN+rVV10": 165.9, "PBE0-D4": 125.5}, {"member": "Hf(C8H14NO2)2(NEt2)2 in P2_1/c, hypothetical, packed as its analogue in COD 7028785", "rev-vdW-DF2": 158.8, "r²SCAN-D4": 138.0, "r²SCAN+rVV10": 166.1, "PBE0-D4": 125.4}], "agreement": {"margin": 2.0, "all methods": {"on_each_member's_sign": {"agree": 3, "disagree": 0}, "on_each_pair's_order": {"agree": 2, "disagree": 0, "too_close_to_tell": 1}}, "r²SCAN-D4 against rev-vdW-DF2": {"on_each_member's_sign": {"agree": 3, "disagree": 0}, "on_each_pair's_order": {"agree": 2, "disagree": 0, "too_close_to_tell": 1}, "mean_difference": -20.5, "mean_absolute_difference_as_percent_of_the_mean_size": 13.0, "mean_absolute_difference_in_changes_between_members_as_percent_of_their_mean_size": 10.4}, "r²SCAN+rVV10 against rev-vdW-DF2": {"on_each_member's_sign": {"agree": 3, "disagree": 0}, "on_each_pair's_order": {"agree": 2, "disagree": 0, "too_close_to_tell": 1}, "mean_difference": 7.1, "mean_absolute_difference_as_percent_of_the_mean_size": 4.5, "mean_absolute_difference_in_changes_between_members_as_percent_of_their_mean_size": 12.5}, "PBE0-D4 against rev-vdW-DF2": {"on_each_member's_sign": {"agree": 3, "disagree": 0}, "on_each_pair's_order": {"agree": 2, "disagree": 0, "too_close_to_tell": 1}, "mean_difference": -33.1, "mean_absolute_difference_as_percent_of_the_mean_size": 21.1, "mean_absolute_difference_in_changes_between_members_as_percent_of_their_mean_size": 10.4}}}]}